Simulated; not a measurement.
{"formula": "Y3TaO7", "space_group": "Cmcm", "property": "surface energy and band edges", "of": {"face": "(1 1 0)", "terminations": ["half a plane of O, with 2 O at 0.27 Å and Y at 0.88 Å beneath it as cut", "half a plane of O, with 3 O at 1.52 Å beneath it as cut"]}, "method": {"name": "r²SCAN on a slab, with HSE06 for the band edges that are marked so", "program": "dft", "known_error": "In our tests on ten faces, ionisation energies were on average 0.4 eV off in HSE06 and 0.8 in r²SCAN, and up to 1.1 and 1.7 too low (MgO), and seven faces' affinities 0.3 and 0.4 eV off on average, and up to 0.9 and 1.2; the surface energy is untested."}, "notes": ["The cut leaves half of one plane on each side, and a face that ends in a whole plane can have very different values.", "The cut breaks 16.7 Y–O (2.19 to 2.61 Å) and 2.1 Ta–O (1.97 Å) bonds per nm², for the two new faces together.", "The slab's two sides differ, so its energy and stress are their means, and any pair of numbers is in the order of the terminations.", "The slab is bare and stoichiometric. A learned potential (PET-OMat) chose its cut and starting positions, from which r²SCAN relaxed it, with its middle held. A reconstruction may have been missed.", "The remaining notes are on the crystal's structure and ground state.", "In a wide-gap oxide of Ti, V, Nb, Ta, Mo or W, the gap in r²SCAN is typically 0 to 15% below the measured edge of absorption, by our tests.", "With spin–orbit coupling a gap in r²SCAN is usually too narrow, so it needn't be nearer the real one than the gap without."], "caution": "Some of these results are doubtful; see the notes after them.", "structure": {"cell": {"a": 7.405, "b": 10.488, "c": 7.466}, "sites": [["Y", "4a", 0, 0, 0], ["Y", "8g", 0.2329, 0.267, 0.25], ["Ta", "4b", 0, 0.5, 0], ["O", "4c", 0, 0.138, 0.25], ["O", "4c", 0, 0.4342, 0.25], ["O", "4c", 0, 0.8709, 0.25], ["O", "16h", 0.1968, 0.3754, 0.532]], "relaxed_in": "r²SCAN", "starting_structure": "a calculated one from the Materials Project", "slab": {"atoms": 66, "thickness_A": 18.1, "surface_cell": {"a": 6.42, "b": 7.47, "gamma": 90.0}}}, "values": {"mean_surface_energy_J_per_m2": 1.15, "ionisation_energy_eV": [6.25, 7.01], "electron_affinity_eV": [2.18, 2.94], "ionisation_energy_hse06_eV": [6.97, 7.71], "electron_affinity_hse06_eV": [1.81, 2.56], "mean_tensile_surface_stress_averaged_over_directions_N_per_m": 1.9, "outer_atoms_move_out_from_slab_middle_A": [{"O": -0.15}, {"O": -0.6}]}, "ground_state": {"method": "r²SCAN", "program": "dft", "energy_above_hull_meV_per_atom": 0, "magnetic_order": "none"}, "notes_on_the_results": {"notes": ["Relaxing moves O atoms by up to 1.2 Å, so the values are of a face that has rearranged, and may no longer end as it was cut.", "The values leave out spin–orbit coupling, which takes the crystal's gap from 4.06 to 3.96 eV, and can move both band edges."]}, "run_times": {"this_property": ["The learned potential PET-OMat, first guess at the structure, which DFT may not use (22 atoms): 9 s on 4 vCPUs (AMD EPYC).", "The learned potential PET-OMat, screening and relaxations of candidate slabs, 4 runs: from 3.3 min (at most 200 atoms, 1 face) to 13 min (at most 128 atoms, 13 faces) on 16 vCPUs (AMD EPYC), summing to 25 min.", "r²SCAN relaxation in a fixed cell, 6 runs (cell with vacuum): from 27 s (44 atoms, 9 k-points, 8 steps) to 78 s (132 atoms, 6 k-points, 7 steps) on 16 vCPUs (AMD EPYC), summing to 4.5 min.", "r²SCAN single point, 9 runs (cell with vacuum): from 16 s (88 atoms, 2 k-points) to 40 s (66 atoms, 12 k-points) on 16 vCPUs (AMD EPYC), summing to 4.6 min.", "r²SCAN single point, 5 runs: from 10 s (22 atoms, 48 k-points) to 43 s (44 atoms, 4 k-points, cell with vacuum) on 4 vCPUs (AMD EPYC), summing to 1.9 min.", "r²SCAN single point with band energies, 3 runs (cell with vacuum): from 45 s (66 atoms, 16 k-points, bands at 13 k-points) to 3.5 min (66 atoms, 12 k-points, bands at 20 k-points) on 16 vCPUs, summing to 6.0 min.", "r²SCAN single point with band energies, 2 runs (22 atoms, bands at 1 k-point): 8 s (3×3×3 k-mesh) and 9 s (36 k-points) on 4 vCPUs (AMD EPYC).", "HSE06 single point with band energies (22 atoms, 3×3×3 k-mesh, bands at 3 k-points): 21 s on 16 vCPUs (AMD EPYC).", "HSE06 single point (88 atoms, 2 k-points, cell with vacuum): 13 min on 32 vCPUs (AMD EPYC).", "HSE06 single point, 2 runs (44 atoms, 4 k-points, cell with vacuum): 3.5 to 9.2 min each on 16 vCPUs (AMD EPYC).", "Together these used 21 vCPU-hours.", "These runs were for 3 cuts of its faces together."]}}